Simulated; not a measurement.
{"formula": "Cd4P2I3", "space_group": "Pbca", "property": "the band gap in LAK, TASK, mTASK or HLE17, semilocal stand-ins for a hybrid", "method": {"name": "a meta-GGA made for gaps, starting from the crystal as relaxed in r²SCAN+rVV10", "program": "VASP 6.6.1", "settings": {"functional": "LAK"}, "run_in": "LAK", "in_general": "Each meta-GGA is self-consistent on the ground state's structure and magnetic order, without spin–orbit coupling. Against measured gaps, our mean signed errors for s–p semiconductors and for insulators over 4.5 eV were: TASK +0.1 and −0.5 eV, mTASK +0.4 and +0.5, LAK −0.2 and −2.4, HLE17 −0.3 and −1.7, and r²SCAN −0.6 and −2.5. All were low for oxides with empty d shells, and TASK averaged −0.7 in oxides and fluorides. VASP gives the levels, and our own scripts find the band edges. Any check in GPAW calls Libxc through a wrapper of our own for LAK and HLE17, and makes some of its PAW files afresh."}, "structure": {"cell": {"a": 12.62, "b": 12.927, "c": 12.706}, "sites": [["Cd", "8c", 0.0418, 0.2142, 0.0709], ["Cd", "8c", 0.0879, 0.0614, 0.791], ["Cd", "8c", 0.0941, 0.516, 0.9288], ["Cd", "8c", 0.203, 0.5908, 0.5759], ["P", "8c", 0.0531, 0.5467, 0.4515], ["P", "8c", 0.0957, 0.1026, 0.5971], ["I", "8c", 0.0628, 0.7468, 0.6756], ["I", "8c", 0.1842, 0.0765, 0.2457], ["I", "8c", 0.2472, 0.6808, 0.9288]], "relaxed_in": "r²SCAN+rVV10", "starting_structure": "a measured one from the Crystallography Open Database"}, "values": {"band_gap_in_LAK_in_eV": 2.3, "excess_of_the_least_direct_gap_over_the_band_gap_in_LAK_in_eV": 0}, "notes_on_the_results": {"notes": ["Band gap in LAK, by VASP, on the structure that r²SCAN+rVV10 gave: 2.30 eV, direct, at Γ.", "Band gap in r²SCAN+rVV10 itself, by our DFT code in the ground state: 1.98 eV, direct, at Γ."]}, "run_times": {"this_calculation": ["VASP, LAK ground state and band-edge search (72 atoms, 4 k-points): 7.6 h on 60 vCPUs (Intel Xeon)."]}}